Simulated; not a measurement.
{"formula": "Mn2FeTa6O18", "space_group": "C2/m", "property": "refractive index and optical absorption", "method": {"name": "r²SCAN+U by independent particles, moved to HSE06's gap, without excitons, local fields, phonons or spin–orbit coupling", "program": "dft", "known_error": "We have no test on magnets, and in our tests on 54 other crystals with direct gaps over 1.2 eV, it missed the refractive index measured below the gap by 3% on average."}, "notes": ["In a magnet one shift for all transitions is crude, and those within an ion's own shell, which colour many such crystals, are missing.", "The onsets share the error of HSE06's gap. In our tests on 44 magnetic insulators of 3d metals, HSE06 missed the measured gap, mostly an edge of absorption, by 0.7 eV on average, and was usually too wide.", "The remaining notes are on the crystal's structure and ground state.", "In our tests on oxides, the gap in r²SCAN with a U missed measured ones by 0.5 eV on average, and was about as often too wide as too narrow.", "r²SCAN+U can choose the wrong magnetic order, or give one to a crystal that really has none."], "values": {"refractive_index_at_long_wavelengths": 2.25, "electronic_permittivity": 5.04, "refractive_index_at_589_nm": 2.35, "refractive_index_at_589_nm_by_polarisation": {"along b": 2.33, "at 54° from c": 2.35, "at 20° from a": 2.37}, "birefringence_at_long_wavelengths": 0.045, "birefringence_at_589_nm": 0.033, "abbe_number": null, "onset_of_direct_absorption_at_1_per_μm_eV": 3.03, "onset_above_band_gap_eV": 0.35, "onset_of_direct_absorption_at_10_per_μm_eV": 3.48, "direct_absorption_at_589_nm_per_μm": 0, "efficiency_of_an_ideal_solar_cell_0.5_μm_thick_by_direct_absorption_percent": 4.0}, "structure": {"cell": {"a": 19.752, "b": 6.767, "c": 11.472, "beta": 124.06}, "sites": [["Mn", "2a", 0, 0, 0], ["Mn", "2c", 0, 0, 0.5], ["Mn", "4i", 0.333, 0, 0.6666], ["Fe", "4i", 0.3338, 0, 0.1669], ["Ta", "4i", 0.1112, 0, 0.3888], ["Ta", "4i", 0.1112, 0, 0.8898], ["Ta", "4i", 0.2237, 0, 0.2765], ["Ta", "4i", 0.2228, 0, 0.7785], ["Ta", "4i", 0.4437, 0, 0.0564], ["Ta", "4i", 0.4441, 0, 0.5564], ["O", "4g", 0, 0.3156, 0], ["O", "4i", 0.0082, 0, 0.1983], ["O", "4i", 0.1056, 0, 0.7113], ["O", "4i", 0.1295, 0, 0.0775], ["O", "4i", 0.2038, 0, 0.59], ["O", "4i", 0.2305, 0, 0.9611], ["O", "4i", 0.3252, 0, 0.4686], ["O", "4i", 0.3417, 0, 0.8651], ["O", "4i", 0.4373, 0, 0.3745], ["O", "4i", 0.4626, 0, 0.7437], ["O", "8j", 0.0605, 0.2072, 0.4394], ["O", "8j", 0.1064, 0.2925, 0.8935], ["O", "8j", 0.1671, 0.1846, 0.3333], ["O", "8j", 0.2266, 0.2926, 0.7734]], "relaxed_in": "r²SCAN+U (U = 1.7 eV on Mn and 2.5 eV on Fe)", "starting_structure": "a calculated one from the Materials Project"}, "ground_state": {"method": "r²SCAN+U", "program": "dft", "energy_above_hull_meV_per_atom": 6, "magnetic_order": "antiferromagnetic"}, "notes_on_the_results": {"notes": ["Every transition is moved up by 0.50 eV, which makes the least direct gap 2.69 eV, as in HSE06. That is also its band gap, to within 0.02 eV. The calculated cell, of 108 atoms, is nearly 6 copies of a smaller one, whose bands it folds together, so the least direct gap here may be an indirect gap of that smaller cell.", "The transition across r²SCAN+U's least direct gap is forbidden or nearly so: its Kane energy 2|p|²/m is under 0.01 eV. The first transition at that point whose mean Kane energy is 1 eV or more lies 1.87 eV higher.", "Direct absorption that is under 1 per μm, but can still matter in a thick piece, begins at the least direct gap of 2.69 eV.", "Some polarisation reaches 1 per μm at 3.02 eV, and at 3.12 eV all of them do, a spread of 0.10 eV. The first polarisation lies at 10° from b and the last at 22° from a, 89° apart.", "Up to 10 eV, the mean ε₂, smoothed by 0.1 eV, has peaks of 2.1 at 3.7 eV and 6.1 at 5.6 eV.", "The mean index rises by 0.0938 from 656 to 486 nm, for an Abbe number of 14.4, which doesn't count, since the crystal absorbs at or near those wavelengths.", "Sunlight (AM1.5G) offers 4.2 mA/cm² above the band gap of 2.68 eV, of which a film 500 nm thick on a mirror, with no reflection at its front, absorbs 1.9. With only the radiative loss of a perfect absorber with that gap, a film's efficiency would be 4.0%."]}, "run_times": {"this_property": ["HSE06 single point with band energies (108 atoms, 4 k-points, bands at 2 k-points, spin-polarised): 4.7 min on 32 vCPUs (Intel Xeon).", "r²SCAN+U single point with independent-particle optics (108 atoms, 40 k-points, 931 bands, k·p interpolation between the k-points, spin-polarised): 15 min on 32 vCPUs (Intel Xeon).", "r²SCAN+U single point with independent-particle optics (108 atoms, 40 k-points, 1 k-point for the optics, 324 empty bands, spin-polarised): 14 min on 32 vCPUs (Intel Xeon).", "Together these used 18 vCPU-hours."]}}